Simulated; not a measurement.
{"fragment": "CH3CH(CH2)NC(CH3)NC(CH2)CH3", "formula": "C8H14N2", "face": "Cu(111)", "about": "Part of a network of reactions for the thermal atomic layer deposition of Cu on itself. The slab was cut from the crystal at rev-vdW-DF2's lattice (a = 3.608 Å), and is 6.2 Å thick, with its lowest 50% of atoms held. In rev-vdW-DF2's tests of this slab with Cl, CO and an adatom, a finer k-mesh than the energies' moved an energy of adsorption by up to 0.02 eV (1.4%), a wider cell (where the site was the same) by 0.03 eV (2.2%), and more held layers by 0.04 eV (3.0%), where the percentages are of those energies' mean size.", "method": "Plane-wave PAW DFT. rev-vdW-DF2 made the structures and vibrations, from starts that learned potentials proposed, and r²SCAN+rVV10, optB88-vdW and RPBE are single points on those structures. optB88-vdW is close kin to rev-vdW-DF2, so their agreement shows little, and RPBE has no dispersion, so it binds large fragments too weakly. A star marks what is adsorbed. Each fragment is alone in its cell on a clean face, where a film that grows is crowded and rough. Energies are electronic, with no zero-point energy unless they say so. The slab is Cu100, with its lowest 50 atoms held, in a cell of 1.41 nm² by 25 Å, with a dipole correction. Its k-mesh is 2×2 shifted for structures and 3×3 shifted for energies, which are extrapolated from a Gaussian smearing of 0.2 eV. Each energy had a search for lower electronic states. rev-vdW-DF2's also tested for a magnet, and the other methods have spin only where it found one. Free molecules and solids were relaxed in rev-vdW-DF2 too, in cells and meshes of their own, and each method has one cutoff for them and the slab. Atoms count as bonded within 1.22 times the sum of their covalent radii plus 0.1 Å, and hollows of different stacking aren't told apart. Wavenumbers are with the slab held still, so by the reduced mass the stretch of a bond to one of its atoms is too low, by up to about half where that atom is much the lighter.", "search": "The learned potential PET-MAD relaxed 112 starts, which were made by docking it at random sites. It then tried 96 changes to the lowest. Another learned potential relaxed 144 more starts. DFT relaxed 4 of the proposed structures.", "known_errors": ["Against 9 binding energies of H, O and small molecules on Ru, Rh and Ir, derived from measurements, the mean absolute error was 0.33 eV (29% of the mean size) in rev-vdW-DF2, 0.49 (43%) in r²SCAN+rVV10, 0.33 (29%) in optB88-vdW and 0.29 (25%) in RPBE. In rev-vdW-DF2, all of them were too strong. RPBE's error is mostly that of NH₃ and two alkanes, which it binds too weakly or not at all. In rev-vdW-DF2, 7 differences between them of over 0.2 eV (0.61 on average) were 25% off, and 100% had the right sign. So rev-vdW-DF2 missed our pass mark (0.2 eV and 25%, with differences under 50% off and 85% right in sign). Trends between faces are barely tested. No measured case had a halogen, a precursor or a large ligand, or was on Mo or a compound.", "A random 75 early fragments were searched again, about three times as hard and from another seed. In rev-vdW-DF2 that found a state over 0.1 eV lower (3% of a mean formation energy) in 6 of them, by at most 0.8 eV. The larger ones among them had had about 50 to 65 starts on PET-MAD, where later ones have 112."], "first_starts_that_became_something_else_on_PET-MAD": {"cyclo[CH(CH3)CH2N(C(CH3)(NC(CH2)(CH3)))]*": 6, "CH3C(CH2)NC(CH3)N* + CH3CHCH2*": 2, "cyclo[C(CH3)N(C(CH2)(CH3))CH2CH(CH3)N]*": 2}, "formation_energy_eV": {"reaction": "8 CH4(g) + 2 NH3(g) → CH3CH(CH2)NC(CH3)NC(CH2)CH3* + 12 H2(g)", "rev-vdW-DF2": 7.82, "r²SCAN+rVV10": 8.35, "optB88-vdW": 7.64, "RPBE": 11.45, "range": "3.81 eV, 43% of their mean size (0.71 eV without RPBE)", "signs": "agree"}, "in_rev-vdW-DF2": {"bonded": "C to 1 Cu (×2); N to 2 Cu; N to 1 Cu", "bonds_to_the_slab_Å": {"C1–Cu(s)": [2.26], "N9–Cu(s)": [2.09, 2.29], "N15–Cu(s)": [1.98], "C18–Cu(s)": [2.02]}, "own_bonds_Å": {"C1–C4": 1.38, "C4–C5": 1.51, "C4–N9": 1.41, "N9–C10": 1.37, "C10–C11": 1.51, "C10–N15": 1.31, "N15–C16": 1.47, "C16–C18": 1.53, "C16–C21": 1.53}, "bader_charge_e": -0.67, "bader_charges_e": {"C1": -0.14, "C4": 0.33, "C5": 0.01, "N9": -1.13, "C10": 1.01, "C11": 0.02, "N15": -1.12, "C16": 0.36, "C18": -0.19, "C21": 0.01}, "work_function_eV": {"clean": 5.04, "with_it": 3.85}, "d_band_centre_of_the_bonded_atoms_when_clean_eV": -2.45, "largest_move_of_a_slab_atom_Å": 0.16, "wavenumbers_cm-1": "46 54 72 99 109 125 146 164 167 194 202 211 247 274 308 369 411 418 457 485 505 536 568 593 657 755 785 822 831 878 922 956 975 981 997 1009 1018 1036 1086 1117 1161 1242 1260 1290 1314 1337 1343 1351 1353 1391 1399 1414 1421 1422 1431 1451 1480 1524 2835 2884 2927 2927 2954 2964 2977 2982 2988 3011 3012 3021 3045 3106", "poses_and_their_eV_above_it_on_the_structures_mesh": [["C to 1 Cu (×2); N to 2 Cu; N to 1 Cu", 0.0], ["C to 1 Cu; N to 1 Cu (×2); C to 2 Cu", 0.0], ["C to 1 Cu; N to 1 Cu (×2); C to 2 Cu", 0.12], ["N to 1 Cu; N to 2 Cu; C to 1 Cu", 0.12]], "structure_Å": "C1 0.00 0.00 2.21; H2 0.77 -0.77 2.10; H3 -0.97 -0.32 2.59; C4 0.38 1.32 2.34; C5 -0.53 2.31 3.02; H6 -1.58 2.08 2.79; H7 -0.42 2.26 4.12; H8 -0.33 3.34 2.70; N9 1.62 1.75 1.83; C10 2.48 2.48 2.62; C11 2.35 2.39 4.13; H12 1.75 1.51 4.41; H13 1.87 3.29 4.55; H14 3.34 2.28 4.59; N15 3.42 3.17 2.04; C16 4.39 3.96 2.81; H17 3.94 4.20 3.79; C18 4.67 5.30 2.14; H19 5.59 5.75 2.56; H20 3.84 6.00 2.34; C21 5.66 3.15 3.09; H22 6.33 3.70 3.76; H23 5.43 2.17 3.54; H24 6.21 2.95 2.15; Cu(s) -0.36 0.72 0.10; Cu(s) 2.31 0.79 0.11; Cu(s) 1.00 2.99 0.02; Cu(s) 3.62 3.04 0.07; Cu(s) 4.89 5.26 0.13"}, "run_times": ["a search for a fragment's poses with the learned potential PET-MAD (124 atoms): 1,817 s on 16 vCPUs (Intel Xeon).", "relaxations with a learned potential, and not DFT (124 atoms): 37 s on one shared H100.", "rev-vdW-DF2 relaxation of a slab, 5 runs (100 to 124 atoms): 52 to 893 s each on 16 vCPUs (AMD EPYC, Intel Xeon).", "rev-vdW-DF2 single point on a slab, with a search for lower electronic states, 4 runs (100 to 124 atoms): 39 to 1,711 s each on 16 vCPUs (AMD EPYC, Intel Xeon).", "r²SCAN+rVV10 single point on a slab, with a search for lower electronic states, 2 runs (100 to 124 atoms): 264 to 579 s each on 16 vCPUs (AMD EPYC, Intel Xeon).", "optB88-vdW single point on a slab, with a search for lower electronic states, 2 runs (100 to 124 atoms): 194 to 206 s each on 16 vCPUs (Intel Xeon).", "RPBE single point on a slab, with a search for lower electronic states, 2 runs (100 to 124 atoms): 104 to 118 s each on 16 vCPUs (AMD EPYC, Intel Xeon).", "rev-vdW-DF2 force constants of an adsorbate by finite differences in the DFT code, 4 runs (124 atoms): 1,235 to 4,533 s each on 16 vCPUs (AMD EPYC, Intel Xeon)."]}